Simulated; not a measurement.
{"formula": "Sc8Cu2Au", "space_group": "C2/m", "property": "magnetic moments under pressure", "method": {"name": "r²SCAN, from cells of slightly less and more volume with the shape and atoms relaxed, at 0 K", "program": "dft", "known_error": "In our tests of r²SCAN on three strongly magnetic metals, the net moment's fall with pressure was within 12% of the measured one in two of them, but three times too small in YFe₂, and in 29 crystals whose d ln m/d ln V was 1 or more, another meta-GGA found no magnetic order in half, and typically differed by a factor of two in the rest."}, "notes": ["The values leave out spin–orbit coupling."], "caution": "The crystal's structure or ground state is in some doubt; see the notes after the results.", "structure": {"cell": {"a": 17.535, "b": 3.307, "c": 8.21, "beta": 102.87}, "sites": [["Sc", "4i", 0.1194, 0, 0.4788], ["Sc", "4i", 0.1951, 0, 0.8552], ["Sc", "4i", 0.3709, 0, 0.8521], ["Sc", "4i", 0.4657, 0, 0.2704], ["Cu", "4i", 0.2544, 0, 0.374], ["Au", "2a", 0, 0, 0]], "relaxed_in": "r²SCAN", "starting_structure": "a calculated one from the Alexandria database"}, "values": {"log_moment_slope_with_log_volume": 1.95, "hydrostatic_bulk_modulus_GPa": 67.4}, "ground_state": {"method": "r²SCAN", "program": "dft", "energy_above_hull_meV_per_atom": 118, "magnetic_order": "antiferromagnetic", "kind_of_order_is_decided_in_this_method": false}, "notes_on_the_results": {"notes": ["With 2% less and more volume (steps of 0.02 in ln V), and the shape and atoms relaxed, in the same magnetic order, the pressure changes by +1.39 and −1.30 GPa, which is a bulk modulus of 67.4 GPa. Each 1% of volume changes a by 0.35%, b by 0.19% and c by 0.43%, and the angles too.", "The integral of the spin density's size, which is 0.23 μB per atom, changes by −4.38% when squeezed and by +3.44% when stretched, so d ln m/d ln V is 1.95.", "The remaining notes are on the crystal's structure and ground state.", "The magnetic order is undecided, since the lowest states are too close to rank with confidence. DFT often gives a metal weak moments that the real one lacks, so this one's may not be real."]}, "run_times": {"this_property": ["r²SCAN relaxation in a fixed cell, 9 runs (11 atoms, 400 k-points, spin-polarised): from 2.5 min (2 steps) to 6.3 min (4 steps) on 16 vCPUs (Intel Xeon), summing to 41 min."]}}